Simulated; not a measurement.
{"formula": "LaRhPtSb2", "space_group": "P4/nmm", "property": "electric field gradients and quadrupole couplings", "method": {"name": "r²SCAN", "program": "dft", "known_error": "These runs use the DFT code's usual PAW data, as the ground state did."}, "notes": ["The gradients are for atoms at rest. Vzz is the tensor's principal value of largest size. A coupling is the size of eQVzz/h, for the isotope's tabulated quadrupole moment Q (Stone, IAEA, INDC(NDS)-0833, 2021). A site's number counts its element's sites in the structure's order.", "Spin–orbit coupling is left out, which can move the gradients at and beside Pt and Sb. In our tests it moved some heavy elements' by next to nothing, and Bi's in Bi₂Se₃ by over half.", "We haven't compared a gradient at Pt with measurement, so the known error doesn't cover it.", "The gradients are those of the magnetic state, whose order, uneven filling of the orbitals or slight distortion can give a site a gradient or an asymmetry that the structure's symmetry forbids. Where it makes a site's atoms differ, the largest is given. An NQR line leaves out the hyperfine field of that order, which would split it.", "The remaining notes are on the crystal's structure and ground state.", "The magnetic orders were compared without spin–orbit coupling, which is strong on Rh, and can change which is lowest."], "caution": "Some of these results are doubtful; see the notes after them.", "values": {"sites": {"La": {"Vzz_1e21_V_per_m2": 2.91, "asymmetry": 0.0, "isotope": "139La", "quadrupole_coupling_size_MHz": 14.5, "highest_NQR_line_MHz": 3.11}, "Pt": {"Vzz_1e21_V_per_m2": -5.74, "asymmetry": 0.0, "Vzz_axis": "along c (towards a neighbouring Sb)"}, "Rh": {"Vzz_1e21_V_per_m2": -7.68, "asymmetry": 0.0}, "Sb1": {"Vzz_1e21_V_per_m2": -13.6, "asymmetry": 0.0, "isotope": "121Sb", "quadrupole_coupling_size_MHz": 179, "highest_NQR_line_MHz": 53.7}, "Sb2": {"Vzz_1e21_V_per_m2": 2.57, "asymmetry": 0.0, "isotope": "121Sb", "quadrupole_coupling_size_MHz": 33.7, "highest_NQR_line_MHz": 10.1}}}, "structure": {"origin_choice": 2, "cell": {"a": 4.573, "c": 10.756}, "sites": [["La", "2c", 0.25, 0.25, 0.2369], ["Pt", "2c", 0.25, 0.25, 0.6307], ["Rh", "2a", 0.75, 0.25, 0], ["Sb", "2b", 0.75, 0.25, 0.5], ["Sb", "2c", 0.25, 0.25, 0.874]], "relaxed_in": "r²SCAN", "starting_structure": "a guess, made by putting other elements into a known structure and scaling its cell"}, "ground_state": {"method": "r²SCAN", "program": "dft", "energy_above_hull_meV_per_atom": 64, "magnetic_order": "antiferromagnetic", "kind_of_order_is_decided_in_this_method": false}, "notes_on_the_results": {"notes": ["By Löwdin's projections in the DFT code, Pt's d orbitals hold 9.08 electrons, and dxy + dx²−y² − (dxz + dyz)/2 − dz² is −0.01, with z along the axis of Vzz. These counts move charge from anions to cations, so they compare only between sites with like neighbours, and to about 0.03 electron. A positive imbalance makes Vzz more positive, but uneven p orbitals, which aren't counted, often outweigh it.", "The gradient at Pt is what is left of large parts that cancel.", "At La, Rh, Sb1 and Sb2, a coarser mesh of k-points may change the gradient by up to a quarter, or by 0.04 × 10²¹ V/m² where it is small.", "The remaining notes are on the crystal's structure and ground state.", "The magnetic order is undecided, since the lowest states are too close to rank with confidence. DFT often gives a metal weak moments that the real one lacks, so this one's may not be real."]}, "run_times": {"this_property": ["r²SCAN single point with electric field gradients (20 atoms, 392 k-points, spin-polarised): 1.7 min on 16 vCPUs (Intel Xeon).", "r²SCAN single point with electric field gradients on a coarser k-mesh as a check (20 atoms, 256 k-points, spin-polarised): 42 s on 16 vCPUs (Intel Xeon).", "r²SCAN single point (20 atoms, 256 k-points, spin-polarised): 73 s on 16 vCPUs (AMD EPYC).", "Together these used 57 vCPU-minutes."]}}